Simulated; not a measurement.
{"formula": "SnO2", "space_group": "P4_2/mnm", "property": "the elastic constants, and the bulk, shear and Young's moduli", "method": {"name": "small strains, starting from the crystal as relaxed in rVV10", "program": "VASP 6.6.1", "run_in": "rVV10", "as_run": ["VASP strained the relaxed crystal, in rVV10."], "in_general": "The cell is strained slightly along each independent direction, its atoms are relaxed, and the elastic constants are read from the stresses, in the ground state's own method and magnetic order. The moduli are Hill's means for a dense polycrystal at 0 K. They say how a perfect crystal gives at first, and nothing of when it yields or breaks. Our DFT code, VASP or ABINIT gives the forces and stresses, and our own scripts fit the constants to them. Outside our DFT code they also relax the atoms, and they correct VASP's stress for its cutoff."}, "notes": ["VASP strained the relaxed crystal, in rVV10."], "caution": "Some of these results are doubtful; see the notes after them.", "structure": {"cell": {"a": 4.834, "c": 3.268}, "sites": [["Sn", "2a", 0, 0, 0], ["O", "4f", 0.3063, 0.3063, 0]], "relaxed_in": "rVV10", "starting_structure": "a measured one from the Crystallography Open Database"}, "values": {"bulk_modulus_in_GPa": 171, "shear_modulus_in_GPa": 80, "Young's_modulus_in_GPa": 209}, "notes_on_the_results": {"notes": ["Elastic constants in GPa (atoms relaxed under strains of about 1%, x along a and y in the plane of a and b): C₁₁ = 207, C₁₂ = 148, C₁₃ = 125, C₃₃ = 363, C₄₄ = 82.8, C₆₆ = 178.", "A polycrystal, by Hill's mean: bulk modulus 171 GPa, shear modulus 80.5 GPa, Young's modulus 209 GPa, Poisson's ratio 0.30. The crystal is so anisotropic that the mean is only a rough guide, since Reuss's and Voigt's bounds put the shear modulus between 67.0 and 94.0 GPa."]}, "run_times": {"this_calculation": ["The learned potential PET-OMat, finite-difference Hessian to precondition DFT's relaxation, 4 runs (6 atoms): 9 to 10 s each on 4 vCPUs (AMD EPYC), summing to 38 s.", "VASP, rVV10 relaxation in a fixed cell for the elastic constants, 4 runs (6 atoms, 4,116 k-points): from 8.4 min (3 steps) to 28 min (5 steps) on 16 vCPUs, summing to 68 min.", "Together these used 18 vCPU-hours."]}}